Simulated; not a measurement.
{"formula": "AgZnAl4", "space_group": "C2/m", "property": "relaxed structure and formation energy", "method": {"name": "r²SCAN", "program": "dft", "known_error": "On alloys and other crystals with few anions or none in our tests, it missed measured formation enthalpies by 0.05 eV per atom and volumes by 1.5% on average. Its competing phases and elements may have used any of our builds. Put on one zero, their energies agreed within 0.13 meV per atom in nine of ten, but about one magnetic run in fifty ended in another state."}, "notes": ["A learned potential took the relaxation's first steps, and DFT finished it. No distortion of lower symmetry was looked for, except any that an order of spins or orbitals brings, so the crystal may be unstable against one.", "The hull is built from a list of measured and predicted phases of these elements, in the same method. Most of those were relaxed by a learned potential and then loosely by DFT, which in a few left the potential's cell as it was.", "In our tests the cohesive energies of 22 transition metals missed by 0.4 eV per atom on average, and a compound carries its elements' errors in proportion.", "The states at the Fermi level are averaged over about 0.1 eV.", "A label such as Al1 counts that element's sites, in the structure's order.", "The formation energy is relative to fcc Ag, hcp Zn and fcc Al.", "Our list of phases has no other structure of this formula, so none was compared."], "values": {"formation_energy_eV_per_atom": 0.007, "energy_above_hull_meV_per_atom": 26, "cohesive_energy_eV_per_atom": 3.11, "band_gap_eV": 0.0, "states_at_fermi_level_per_eV_per_atom": 0.33, "unenhanced_sommerfeld_coefficient_mJ_per_K2_per_mol_of_atoms": 0.77, "density_g_per_cm3": 4.89, "volume_Å3_per_atom": 15.92, "magnetic_order": "none", "dimensions_of_bonding": 3, "is_polar": false, "nearest_neighbours_Å": {"Zn–Al": 2.76, "Ag–Al": 2.79}, "neighbours": {"Ag": "6 Al (2 at 2.79 and 4 at 2.81 Å), 4 Zn at 2.84 Å and 2 Ag at 2.86 Å [cuboctahedron]", "Zn": "6 Al (2 at 2.76 and 4 at 2.81 Å), 4 Ag at 2.84 Å and 2 Zn at 2.86 Å [cuboctahedron]", "Al1": "1 Ag at 2.79 Å, 2 Zn at 2.81 Å and 9 Al (5 at 2.82 and 4 at 2.86 Å) [cuboctahedron]", "Al2": "1 Zn at 2.76 Å, 2 Ag at 2.81 Å and 9 Al (5 at 2.82 and 4 at 2.86 Å) [cuboctahedron]"}, "lowest_mixture_of_other_formulas": [{"formula": "Al", "share_of_atoms": 0.583}, {"formula": "AgZn2", "space_group": "Fd-3m", "share_of_atoms": 0.25, "formation_energy_eV_per_atom": -0.048, "structure_is_by_analogy": true}, {"formula": "AgAl", "space_group": "Pmmn", "share_of_atoms": 0.167, "formation_energy_eV_per_atom": -0.043, "structure_is_from": "Alexandria"}], "energy_above_that_mixture_meV_per_atom": 26}, "structure": {"cell": {"a": 14.451, "b": 2.862, "c": 4.898, "beta": 109.44}, "sites": [["Ag", "2a", 0, 0, 0], ["Zn", "2d", 0, 0.5, 0.5], ["Al", "4i", 0.1664, 0, 0.8331], ["Al", "4i", 0.3345, 0, 0.6628]], "relaxed_in": "r²SCAN", "before_relaxation": {"source": "a calculated one from the Alexandria database", "space_group": "C2/m", "cell": {"a": 14.018, "b": 3.038, "c": 4.956, "beta": 109.62}, "sites": [["Ag", "2a", 0, 0, 0], ["Zn", "2d", 0, 0.5, 0.5], ["Al", "4i", 0.1678, 0, 0.8361], ["Al", "4i", 0.3336, 0, 0.6605]]}}, "notes_on_the_results": {"notes": ["The relaxed crystal is itself among the listed phases, one from Alexandria.", "No lower state came from starting with parallel spins."]}, "run_times": {"relaxation_and_ground_state": ["The learned potential PET-MAD, first guess at the structure, which DFT may not use (6 atoms): 11 s on 4 vCPUs (Intel Xeon).", "r²SCAN single point, 5 runs (6 atoms): from 5 s (120 k-points, spin-polarised) to 17 s (405 k-points, spin-polarised, light settings) on 4 vCPUs, summing to 59 s.", "r²SCAN relaxation, 2 runs (6 atoms): 8 s (405 k-points, 7 steps) and 26 s (972 k-points, 5 steps) on 4 vCPUs.", "r²SCAN single point with band energies (6 atoms, 480 k-points, bands at 676 k-points): 15 s on 4 vCPUs (Intel Xeon 6975P-C).", "Together these used 7.9 vCPU-minutes."]}}